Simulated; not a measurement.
{"formula": "Ba2Pt6SnGe", "space_group": "C2/m", "property": "orbital make-up of the electronic states", "method": {"name": "r²SCAN, with Löwdin's projections of the states", "program": "our DFT code", "known_error": "In our tests on 61 crystals, our DFT code and VASP agreed within 0.05 eV on a centre and 1 point on a share nine times in ten, but another choice of orbitals often changes a share by 10 to 60% of itself, and typically moves a centre by 0.1 eV, or by 0.3 for an early metal's d and 0.7 for a metal's p."}, "notes": ["Our DFT code projects the states on free atoms' orbitals, made orthogonal by Löwdin's method, and our own script averages over energy, so counts and shares are approximate.", "A shell's centre is the mean energy of the middle 80% of its filled states, over all its element's atoms, and its marks are the means around their 10% and 90% points. Its count includes its share of the bonds, so a formally empty shell has one too.", "Energies are from the Fermi level, and states are counted down to −12 eV, or −17 for Ba 5p, Sn 5s, Sn 5p, Ge 4s and Ge 4p. A shell may have gaps between its marks, so its centre is a mean and needn't be a level. Weight in a distant band can pull a mark far out, and the centre too.", "Densities of states are of both spins, and are converged to about 5%, except beside narrow peaks and in dips. Those at the Fermi level are averaged over about 0.1 eV, so beside a steep edge they take in its tail.", "The rest of the states lies in shells that aren't named, such as most elements' outer s, or in no orbital, as between the atoms. Most metals' empty p shells aren't projected on, so their neighbours' counts and shares take in part of that weight.", "The empty d shell of Ba is projected on for the shares, and not for the counts.", "The d shell of Ba is wide enough to take in part of the neighbours' states, so its weight at the Fermi level can be too high.", "These states are calculated without spin–orbit coupling, which would split Ba 5p, Pt 5d and Sn 5p."], "values": {"filled_shells": {"Ba 5p": {"electrons_per_atom": 6.0, "centre_eV": -13.36, "lower_mark_eV": -13.5, "upper_mark_eV": -12.8}, "Pt 5d": {"electrons_per_atom": 9.2, "centre_eV": -3.09, "lower_mark_eV": -5.1, "upper_mark_eV": -1.4}, "Sn 5s": {"electrons_per_atom": 1.4, "centre_eV": -8.36, "lower_mark_eV": -9.6, "upper_mark_eV": -3.5}, "Sn 5p": {"electrons_per_atom": 2.9, "centre_eV": -3.66, "lower_mark_eV": -6.7, "upper_mark_eV": -1.0}, "Ge 4s": {"electrons_per_atom": 1.4, "centre_eV": -9.6, "lower_mark_eV": -10.7, "upper_mark_eV": -3.9}, "Ge 4p": {"electrons_per_atom": 3.0, "centre_eV": -4.01, "lower_mark_eV": -7.0, "upper_mark_eV": -1.0}}, "states_at_the_fermi_level_per_eV_per_atom": 0.27, "mean_states_per_eV_per_atom_in_ranges_from_the_fermi_level": {"−1.5 to 0 eV": 0.56, "−0.3 to 0 eV": 0.24, "0 to 0.3 eV": 0.35, "0 to 1.5 eV": 0.41}, "shares_at_the_fermi_level_percent": {"Pt 5d": 42, "Sn 5p": 11, "Ge 4p": 11, "Ba 5d": 11, "Sn 5s": 1, "Ge 4s": 1, "the rest": 23}, "states_at_the_fermi_level_per_eV_per_atom_of_its_element": {"Ba 5d": 0.15, "Pt 5d": 0.19, "Sn 5s": 0.027, "Sn 5p": 0.31, "Ge 4s": 0.024, "Ge 4p": 0.3}}, "structure": {"cell": {"a": 12.47, "b": 5.665, "c": 8.553, "beta": 130.53}, "sites": [["Ba", "4i", 0.2482, 0, 0.8057], ["Pt", "4i", 0.2526, 0, 0.378], ["Pt", "8j", 0.0342, 0.251, 0.2931], ["Sn", "2a", 0, 0, 0], ["Ge", "2d", 0, 0.5, 0.5]], "relaxed_in": "r²SCAN", "starting_structure": "a calculated one from the Alexandria database"}, "ground_state": {"method": "r²SCAN", "program": "our DFT code", "energy_above_hull_meV_per_atom": 24, "magnetic_order": "none"}, "notes_on_the_results": {"notes": ["Within 1.5 eV of the Fermi level the density of states, per eV and atom and averaged over about 0.1 eV, is highest (1.46) at the lower end of that range. Within 1.5 eV of the Fermi level it is lowest (0.24) at −0.15 eV."]}, "run_times": {"this_property": ["Our DFT code, r²SCAN single point with density of states, 2 runs (10 atoms, 7×7×7 k-mesh, 14×14×14 k-mesh for the density of states): 89 to 92 s each on 16 vCPUs (AMD EPYC).", "Of these, the runs added for the analysis of the shells (methods run: r²SCAN) used 25 vCPU-minutes.", "Of these, the runs added for the analysis of the Fermi level (methods run: r²SCAN) used 24 vCPU-minutes.", "A calculation may also rest on runs that weren't added for it."]}}